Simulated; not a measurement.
{"material": "amorphous Si₄₅B₃₀Ge₂₅ oxide", "family": "silicate glasses and oxynitrides", "design": {"base": "Si", "second": "Ge", "second_percent": 25, "third": "B", "third_percent": 30, "fourth": null, "fourth_percent": 0, "nitrogen": 0}, "nominal_atomic_percent": {"B": 10.53, "Ge": 8.77, "O": 64.91, "Si": 15.79}, "method": "One cell of this glass, which learned potentials quenched from the melt and DFT then relaxed. One cell's values scatter about the glass's. Springs kept the hot anions from pairing. So fast a quench leaves more disorder than a real glass has, and the composition may really crystallise or unmix. VASP then calculated the cells in r²SCAN+rVV10 at one k-point, without spin. A cell counts as relaxed if no force is over 0.15 eV/Å. A learned potential proposes how the ions follow a strain or a field, and directions in which it slides are pinned. That can leave one cell's modulus a fifth too high. The moduli are Voigt's averages, an upper bound. Neighbours are counted within 1.32 times the cation's usual distance to its three nearest anions, and their means are over the cations. The mean bond length averages each kind of bond's median. The formation energy is from the elements' crystals and molecules, whose runs had their own cutoff and k-meshes, with no correction. The electrons' responses are plain r²SCAN's. The spectrum is of independent electrons on a finer mesh, with the empty bands raised by HSE06's shift. Tauc's line is fitted where α is 30,000 to 100,000 per cm, and no gap is given where it ends well below the cells' lowest transitions. The index is at 633 nm, from ε∞ in a finite field, with that spectrum's dispersion.", "check_against_measurements": {"summary": "Against measurements on dense films and bulk glasses of oxides and oxynitrides, this method's mean error, and its root-mean-square error in a change, were: density 1% low and 5% (45 cases); Young's modulus 18% low and 21% (29 cases); index 1% high and 3% (34 cases); dielectric constant κ 3% low and 37% (76 cases); Tauc gap 13% low and 23% (31 cases, and 1 with no value). Over amorphous materials of all sorts, they were 1% high and 2% for 50 bond lengths, and 1% high and 13% for 53 coordination numbers. No formation energy or thermal conductivity was compared.", "properties": {"density": {"bar": "met", "least_change_taken_as_resolved": "12%"}, "Young's modulus": {"bar": "missed, with an error in a change of 21% (23% among films), against a bar of 11% and 64% for predicting no change", "least_change_taken_as_resolved": "26%"}, "refractive index": {"bar": "missed, with an error in a change of 4.1% among films, against a bar of 3.5% and 19% for predicting no change", "least_change_taken_as_resolved": "7%"}, "dielectric constant κ": {"bar": "missed, with an error in a change of 37% (45% among films), against a bar of 15% and 90% for predicting no change", "least_change_taken_as_resolved": "57%"}, "Tauc gap": {"bar": "missed, with an error in a change of 23%, against a bar of 9% and 39% for predicting no change", "least_change_taken_as_resolved": "26%"}, "mean bond length": {"bar": "missed, with an error in a change of 2.7% among films, against a bar of 2% and 22% for predicting no change", "least_change_taken_as_resolved": "4%"}, "mean coordination number": {"bar": "missed, with an error in a change of 13% (15% among films), against a bar of 10% and 69% for predicting no change", "least_change_taken_as_resolved": "17%"}}}, "atoms_in_the_cell": {"B": 10, "Ge": 9, "O": 63, "Si": 15}, "density_g_per_cm3": 2.428, "youngs_modulus_gpa": 42.777, "mean_coordination": 3.706, "mean_bond_length_angstrom": 1.596, "formation_energy_ev_per_atom": -2.516, "static_dielectric_constant": 3.856, "refractive_index": 1.48, "tauc_gap_ev": 6.868, "bulk_modulus_gpa": 31.368, "shear_modulus_gpa": 16.805, "electronic_dielectric_constant": 2.164, "hse06_gap_between_levels_at_gamma_ev": 6.522, "failures": [], "structure_from_the_learned_potential": {"cubic_cell_side_angstrom": 11.454, "positions_angstrom": {"B": [[9.625, 8.703, 3.468], [4.896, 6.255, 10.247], [10.573, 1.506, 3.771], [5.389, 8.254, 8.643], [4.685, 11.041, 10.751], [8.89, 10.455, 8.007], [2.908, 9.951, 6.473], [6.419, 10.563, 8.177], [8.583, 5.22, 5.899], [6.715, 0.003, 0.689]], "Ge": [[5.025, 9.522, 1.487], [0.021, 2.11, 9.312], [1.099, 8.967, 8.122], [6.572, 4.084, 1.524], [4.735, 6.499, 1.676], [10.234, 9.23, 6.098], [2.927, 7.094, 4.102], [10.756, 10.582, 10.037], [8.607, 1.868, 1.732]], "O": [[4.428, 7.346, 4.912], [5.218, 7.48, 9.752], [3.192, 6.707, 2.431], [10.358, 5.384, 0.464], [10.004, 8.761, 2.172], [8.548, 7.939, 3.831], [8.795, 4.783, 7.186], [2.076, 11.254, 3.585], [6.557, 8.647, 5.367], [10.803, 2.852, 3.792], [2.745, 9.179, 7.595], [5.097, 2.536, 9.276], [5.704, 3.317, 0.226], [10.204, 2.893, 8.397], [3.656, 1.438, 7.419], [5.774, 9.558, 8.854], [7.576, 6.127, 5.626], [11.277, 0.626, 4.565], [0.256, 4.508, 5.625], [4.216, 9.966, 11.446], [1.407, 4.8, 0.948], [11.245, 5.313, 3.03], [4.309, 6.158, 0.033], [10.368, 9.428, 4.374], [5.728, 7.939, 1.658], [8.857, 4.526, 9.903], [0.636, 3.169, 10.538], [5.12, 5.062, 9.627], [7.908, 0.646, 0.717], [0.645, 10.404, 8.949], [1.849, 10.746, 6.076], [2.503, 3.81, 6.871], [3.926, 0.173, 9.781], [2.363, 5.637, 4.823], [9.312, 4.791, 4.817], [1.151, 9.649, 1.813], [5.908, 0.353, 8.065], [10.9, 5.479, 8.621], [9.168, 10.309, 9.337], [0.434, 7.25, 1.249], [9.622, 1.025, 2.895], [3.778, 9.594, 2.67], [8.949, 8.1, 6.427], [0.219, 8.496, 6.691], [3.243, 3.504, 10.904], [4.136, 9.814, 5.85], [1.2, 1.769, 8.082], [6.331, 10.659, 1.741], [5.552, 5.151, 2.442], [1.833, 5.378, 9.824], [7.794, 5.078, 0.777], [10.871, 0.839, 10.347], [9.4, 2.956, 0.612], [5.918, 0.156, 11.036], [9.894, 10.639, 7.071], [1.592, 6.147, 7.296], [5.152, 7.78, 7.394], [7.619, 10.362, 7.57], [1.954, 1.782, 5.466], [0.867, 7.677, 9.262], [10.886, 9.453, 11.336], [7.32, 2.827, 2.495], [1.913, 8.53, 4.096]], "Si": [[0.905, 6.141, 8.763], [1.797, 4.211, 10.939], [7.861, 7.69, 5.291], [1.4, 0.378, 4.92], [10.792, 4.381, 4.3], [2.214, 9.747, 3.016], [5.048, 8.437, 5.91], [9.11, 4.463, 0.051], [4.631, 1.133, 8.663], [2.31, 2.208, 6.99], [9.676, 4.427, 8.5], [1.701, 5.021, 6.147], [0.136, 5.675, 1.467], [11.351, 8.78, 1.271], [4.779, 3.644, 10.39]]}}, "structure_relaxed_by_dft": {"cubic_cell_side_angstrom": 11.443, "positions_angstrom": {"B": [[9.619, 8.696, 3.455], [4.886, 6.245, 10.238], [10.555, 1.503, 3.769], [5.37, 8.242, 8.632], [4.679, 11.01, 10.725], [8.891, 10.444, 7.993], [2.906, 9.945, 6.469], [6.416, 10.55, 8.161], [8.562, 5.224, 5.903], [6.714, 11.435, 0.675]], "Ge": [[5.019, 9.509, 1.484], [0.012, 2.114, 9.303], [1.101, 8.962, 8.119], [6.568, 4.074, 1.541], [4.723, 6.487, 1.675], [10.234, 9.226, 6.084], [2.917, 7.092, 4.097], [10.751, 10.575, 10.031], [8.601, 1.858, 1.725]], "O": [[4.429, 7.35, 4.885], [5.189, 7.472, 9.742], [3.174, 6.701, 2.424], [10.358, 5.373, 0.466], [10.002, 8.749, 2.16], [8.543, 7.933, 3.827], [8.78, 4.798, 7.19], [2.074, 11.245, 3.587], [6.554, 8.651, 5.362], [10.759, 2.852, 3.8], [2.749, 9.173, 7.594], [5.107, 2.519, 9.273], [5.716, 3.306, 0.232], [10.182, 2.894, 8.389], [3.645, 1.444, 7.412], [5.767, 9.544, 8.833], [7.553, 6.133, 5.626], [11.263, 0.629, 4.568], [0.252, 4.516, 5.624], [4.197, 9.943, 11.431], [1.418, 4.782, 0.958], [11.239, 5.304, 3.034], [4.289, 6.138, 0.036], [10.371, 9.424, 4.361], [5.725, 7.923, 1.649], [8.838, 4.532, 9.901], [0.642, 3.167, 10.525], [5.13, 5.05, 9.626], [7.908, 0.641, 0.7], [0.65, 10.412, 8.935], [1.837, 10.736, 6.077], [2.492, 3.816, 6.876], [3.918, 0.161, 9.756], [2.369, 5.633, 4.826], [9.295, 4.801, 4.82], [1.156, 9.643, 1.805], [5.896, 0.347, 8.034], [10.894, 5.467, 8.623], [9.168, 10.299, 9.326], [0.45, 7.237, 1.256], [9.623, 1.01, 2.877], [3.778, 9.58, 2.678], [8.949, 8.095, 6.418], [0.228, 8.482, 6.682], [3.25, 3.493, 10.885], [4.129, 9.809, 5.838], [1.182, 1.77, 8.061], [6.327, 10.645, 1.736], [5.537, 5.142, 2.455], [1.836, 5.378, 9.822], [7.787, 5.079, 0.798], [10.854, 0.844, 10.345], [9.39, 2.953, 0.61], [5.92, 0.128, 11.002], [9.898, 10.638, 7.057], [1.59, 6.157, 7.295], [5.133, 7.772, 7.377], [7.62, 10.348, 7.561], [1.956, 1.785, 5.455], [0.852, 7.678, 9.264], [10.883, 9.431, 11.314], [7.315, 2.807, 2.504], [1.902, 8.528, 4.098]], "Si": [[0.902, 6.141, 8.765], [1.807, 4.205, 10.932], [7.853, 7.689, 5.285], [1.395, 0.378, 4.921], [10.769, 4.38, 4.302], [2.212, 9.74, 3.013], [5.045, 8.434, 5.895], [9.099, 4.466, 0.059], [4.627, 1.13, 8.643], [2.302, 2.214, 6.981], [9.656, 4.431, 8.499], [1.696, 5.027, 6.149], [0.147, 5.663, 1.471], [11.349, 8.765, 1.263], [4.791, 3.629, 10.384]]}}, "run_times": ["melt and quench on the learned potential PET-MAD-S 1.6 (with VASP's single points, to correct its pressure), 6 runs (97 to 102 atoms): 5,561 to 10,112 s each on 4 vCPUs (AMD EPYC, Intel Xeon).", "r²SCAN+rVV10 relaxation in VASP, 6 runs (97 to 102 atoms): 542 to 1,590 s each on 16 vCPUs (AMD EPYC).", "r²SCAN response to a field in VASP, 4 runs (97 to 102 atoms): 1,393 to 2,199 s each on 16 vCPUs (AMD EPYC, Intel Xeon).", "r²SCAN response to a field in VASP (again, by damped steps, as the Born charges had missed their sum rule), 3 runs (97 to 100 atoms): 1,505 to 3,624 s each on 16 vCPUs (AMD EPYC, Intel Xeon).", "r²SCAN+rVV10 force constants in VASP, 4 runs (97 to 102 atoms): 1,183 to 2,213 s each on 16 vCPUs (AMD EPYC).", "r²SCAN+rVV10 elastic constants in VASP, 6 runs (97 to 102 atoms): 1,456 to 2,553 s each on 16 vCPUs (AMD EPYC, Intel Xeon).", "HSE06 levels in VASP, 4 runs (97 to 102 atoms): 198 to 438 s each on 16 vCPUs (AMD EPYC).", "r²SCAN optical spectrum in VASP, 4 runs (97 to 102 atoms): 555 to 1,116 s each on 16 vCPUs (AMD EPYC, Intel Xeon)."]}